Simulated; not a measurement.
{"formula": "Sn2S3", "space_group": "Pnma", "property": "point defect", "of": {"defect": "F on S's site", "site": ["S", "4c", 0.2844, 0.25, 0.7122]}, "method": {"name": "r²SCAN+rVV10 supercell at one k-point, searched from several starting structures in PBEsol, corrected for its size, and set against HSE06's band edges, with the energies of the states that are stable or nearly so from a larger supercell of 120 atoms", "program": "VASP 6.6.1, with our DFT code for the band edges and the permittivity, and pydefect 0.10.1 for the correction", "known_error": "Twenty donors' levels were 0.15 eV from measured ones on average, but the seven deeper than 0.1 eV were 0.4 off and the worst 1.4; formation energies were 0.5 eV off for Schottky and Frenkel pairs, nearly all in halides, and a like calculation of neutral oxygen vacancies was 0.8 eV off; those tests had no larger supercell."}, "notes": ["Charges from +1 to −1 were calculated, in a supercell of 60 atoms whose images lie 9.7 Å apart. There, at one mean-value k-point, away from Γ, VASP relaxed 35 defect structures with PBEsol, and then, with r²SCAN+rVV10, the best at each charge that the defect held. A relaxation stops, often at its first step in the second functional, once it is predicted to gain under 4 meV more in the first or 8 meV in the second, and that gain is counted. One that runs out of steps may have up to 50 meV left. The size correction (after Kumagai and Oba) uses a static permittivity of 16 to 21 by axis. Each of three sites of S had its own search through the charges. The numbers here are for the site S3, on which the defect costs least in r²SCAN+rVV10, to within 0.05 eV, at a charge of 0.", "F₂ is taken as no richer than at 1000 K and 1 bar, and all else is at 0 K.", "Only the nearest neighbours are listed, so longer bonds may be left out. An element's sites are numbered in the order in which the structure lists them."], "caution": "The crystal's structure or ground state is in some doubt; see the notes after the results.", "structure": {"cell": {"a": 8.974, "b": 3.758, "c": 14.084}, "sites": [["Sn", "4c", 0.0213, 0.25, 0.1682], ["Sn", "4c", 0.163, 0.25, 0.5517], ["S", "4c", 0.0199, 0.25, 0.3935], ["S", "4c", 0.1633, 0.25, 0.996], ["S", "4c", 0.2844, 0.25, 0.7122]], "relaxed_in": "r²SCAN+rVV10", "starting_structure": "a measured one from the Crystallography Open Database"}, "values": {"host_band_gap_eV": 1.24, "stable_charges": [1, -1], "transition_levels": [{"charges": "+1/-1", "above_valence_band_eV": 0.84, "below_conduction_band_eV": 0.41}], "formation_energy_with_fermi_level_at_valence_band_top_eV": {"+1": 0.02, "-1": 1.69}, "formation_energy_with_fermi_level_in_mid_gap_eV": 0.64, "growth_for_these_energies": {"favours_the_defect": "most", "chemical_potentials_from_elements_at_0_K_eV": {"F": -3.4, "S": -0.53}, "in_equilibrium_with": ["solid SnS from the Materials Project", "solid Sn₃F₈ from the Materials Project"]}}, "ground_state": {"method": "r²SCAN+rVV10", "program": "our DFT code", "energy_above_hull_meV_per_atom": 0, "magnetic_order": "none"}, "notes_on_the_results": {"notes": ["Aligned by the mean electrostatic potential, HSE06's valence-band top lies 0.24 eV below r²SCAN+rVV10's, and its conduction-band bottom 0.19 eV above r²SCAN+rVV10's, whose gap is 0.82 eV with the supercell's settings. These values leave out spin–orbit coupling, which hardly changes the ground state's gap. Unless it is said below, a deep level stays put while those edges move, so its depth changes by that edge's shift.", "With r²SCAN+rVV10, VASP also relaxed the states that are stable or nearly so in a larger supercell, of 120 atoms whose images lie 14.4 Å apart, and corrected them likewise. That changed their energies by +0.04 eV at +1, +0.02 eV at 0, +0.29 eV at 0 with the electron trapped, +0.09 eV at 0 with the electron trapped in another way and +0.01 eV at −1. The results include those changes, while the structures, the relaxation that follows a capture and any other state's energy are the first cell's. Counting from the valence-band top, the first cell alone gave (+1/0) at 0.84 eV; (0/−1) at 0.87 eV.", "The level (+1/−1) takes more than one electron at once (negative U), and there the charge 0 lies 0.12 eV higher with its electron self-trapped (and its self-interaction taken out).", "At a charge of +1, it has 3 Sn at 2.18 to 2.52 Å, where S had 3 Sn at 2.51 to 2.64 Å, and lies 0.6 Å off the site. At a charge of −1, it has 3 Sn at 2.24 to 2.67 Å, where S had 3 Sn at 2.51 to 2.64 Å, and lies 1.1 Å off the site.", "The following capture's numbers are only for information, and aren't settled, since one of its two states is never stable. At a charge of 0 the defect can capture a hole from the valence-band top, which frees 0.96 eV. The atoms then move, by 3.9 amu^½ Å in mass-weighted distance, and give 0.60 eV to phonons, so the emission peaks at 0.36 eV. Of that relaxation, 0.09 eV is the correction for the cell's size, mostly for the ions' polarisation beyond it. The motion and its forces are only those within the cell. By the forces that set off that motion, the phonons' mean energy is 25 meV, and so the Huang–Rhys factor is 25. That makes the band 0.29 eV wide at half its height in the cold, and 0.43 eV at 300 K. The two states' parabolas cross 0.05 eV up, which is the classical barrier to capture without light. Any error in HSE06's gap passes into these energies. This capture is at the level (+1/0), 0.96 eV above the valence-band top and 0.28 eV below the conduction-band bottom. That isn't among the levels above, since the state at a charge of 0 misses being stable by 0.12 eV where it comes nearest. In that state the electron traps itself. 34% of its orbital is on one Sn, with 38% in all on four S nearby. The Sn's bond to F, of 2.18 Å, lengthens by 0.26 Å, and its 5 bonds to S, of 2.52 to 2.59 Å, lengthen by between 0.08 and 0.15 Å.", "The levels on the other sites are only for information, and are from r²SCAN+rVV10's energies in the first supercell, counted from HSE06's valence-band top. On S2 it costs 0.07 eV more in mid-gap, and has (+1/−1) at 0.89 eV. On S1 it costs 0.23 eV more in mid-gap, and has (+1/0) at 0.81 eV; (0/−1) at 0.89 eV.", "With the Fermi level at the valence-band top, the formation energy is 0.98 eV at a charge of 0. By these runs that charge is never stable.", "The remaining notes are on the crystal's structure and ground state.", "At its size, the gap in r²SCAN+rVV10 is typically 20 to 40% too narrow, by our tests, and can be under half the real one."]}, "run_times": {"this_property": ["Our DFT code, r²SCAN single point, 2 runs (20 atoms): 13 s (20 k-points) and 23 s (84 k-points) on 4 vCPUs (AMD EPYC).", "Our DFT code, r²SCAN single point with band energies, 3 runs (20 atoms, 48 k-points): from 8 s (bands at 18 k-points) to 13 s (bands at 75 k-points) on 16 vCPUs (AMD EPYC), summing to 31 s.", "Our DFT code, r²SCAN single point with band energies, 2 runs (20 atoms): 23 s (48 k-points, bands at 5 k-points) and 55 s (42 k-points, bands at 4 k-points) on 4 vCPUs (AMD EPYC).", "Our DFT code, HSE06 single point with band energies (20 atoms, 32 k-points, bands at 6 k-points): 1.7 min on 32 vCPUs (AMD EPYC).", "Our DFT code, r²SCAN DFPT Γ-point phonons, permittivity and Born charges with their ground state (20 atoms, 48 k-points, further k-points of its own for the field's response): 94 s on 16 vCPUs (AMD EPYC).", "pydefect, finite-size charge corrections, 93 runs: 2 to 5 s each on 4 vCPUs, summing to 3.7 min.", "Its runs, timed or not, include those on the perfect crystal, and any on an element, but not those behind its hull of competing phases."]}}